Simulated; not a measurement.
{"formula": "Y3Au3Bi4", "space_group": "I-43d", "property": "point defect", "of": {"defect": "Fe on Y's site"}, "method": {"name": "DD-RSH-CAM supercell at one k-point, with the atoms held where r²SCAN+rVV10 left them after a search in PBEsol, and corrected for its size", "program": "VASP 6.6.1, with our DFT code for the band gap and the permittivities, and pydefect 0.10.1 for the correction", "known_error": "Only four levels of V to Ni in semiconductors were checked, which were 0.5 eV from measured ones on average and up to 1.2."}, "notes": ["Charges from +1 to −3 were calculated, in a supercell of 60 atoms whose images lie 10.1 Å apart. There, at one mean-value k-point, away from Γ, VASP relaxed 35 defect structures with PBEsol, and then, with r²SCAN+rVV10, the best at each charge that the defect held. A relaxation stops, often at its first step in the second functional, once it is predicted to gain under 4 meV more in the first or 8 meV in the second, and that gain is counted. One that runs out of steps may have up to 50 meV left. The size correction (after Kumagai and Oba) uses a static permittivity of 38.", "The remaining notes are on the crystal's structure and ground state.", "Without spin–orbit coupling, the gap in r²SCAN+rVV10 of a compound of Pb, Bi or Po can be far wider than the real one, as it is in PbTe and Bi₂Te₃.", "With spin–orbit coupling a gap in r²SCAN+rVV10 is usually too narrow, so it needn't be nearer the real one than the gap without."], "caution": "Some of these results are doubtful; see the notes after them.", "structure": {"cell": {"a": 10.061}, "sites": [["Y", "12a", 0.375, 0, 0.25], ["Au", "12b", 0.875, 0, 0.25], ["Bi", "16c", 0.0904, 0.0904, 0.0904]], "relaxed_in": "r²SCAN+rVV10", "starting_structure": "a calculated one from the Alexandria database"}, "values": {"stable_charges": null, "transition_levels": null}, "ground_state": {"method": "r²SCAN+rVV10", "program": "our DFT code", "energy_above_hull_meV_per_atom": 0, "magnetic_order": "none"}, "notes_on_the_results": {"notes": ["VASP then ran DD-RSH-CAM on four of the defect's structures and on the perfect cell, with the atoms held. Those are the states that were stable in r²SCAN or might become so, with any other spin that lay lowest in PBEsol but that neither of the two could hold, and the hybrid hasn't tested any other charge. The valence-band top is the perfect cell's highest level, moved by r²SCAN's step from its k-point to the true top, and the gap of 0.6 eV is DD-RSH-CAM's by our DFT code. These values leave out spin–orbit coupling, which narrows the ground state's gap by 0.18 eV. DD-RSH-CAM's share of exact exchange falls from 100% at short range to 3% at long range, which is the inverse of the crystal's electronic permittivity, and is half way between at 0.4 Å. Where a band edge is made of d levels whose shell isn't full, DD-RSH-CAM's gap can be far too wide: by 1 to 3 eV in the monoxides from MnO to NiO (Liu et al., 2020, J. Phys.: Condens. Matter 32, 015502). In our tests it is 0.7 eV too wide in TiO₂, whose shell is empty, and in LiCoO₂, whose cobalt has no moment, it is 6.5 eV where HSE06 gives 4.2.", "Its levels in DD-RSH-CAM aren't settled, since not every run finished soundly.", "Counting from the valence-band top, the study from r²SCAN+rVV10's energies, in HSE06's gap of 0.7 eV, has (0/−1) at 0.03 eV; (−1/−2) at 0.55 eV. That puts (0/−1) 0.72 eV and (−1/−2) 0.20 eV below HSE06's conduction-band bottom.", "These further numbers aren't settled. By DD-RSH-CAM's own states, at −1, −2 and −3, the charge is −1 throughout the gap.", "The remaining notes are on the crystal's structure and ground state.", "The ground state's band edges weren't searched for again with spin–orbit coupling, so its gap with that may be too wide."]}, "run_times": {"this_property": ["Our DFT code, r²SCAN DFPT permittivity and Born charges with their ground state (20 atoms, 5×5×5 k-mesh, further k-points of its own for the field's response): 95 s on 16 vCPUs (AMD EPYC).", "Our DFT code, RPA@r²SCAN dielectric matrix at one q-point with its ground state (20 atoms, 1 k-point, 2,124 empty bands, 100 eV screening cutoff): 71 s on 16 vCPUs (AMD EPYC).", "Our DFT code, DD-RSH-CAM single point (20 atoms, 3×3×3 k-mesh): 2.2 min on 16 vCPUs (AMD EPYC).", "Our DFT code, DD-RSH-CAM's screened stand-in single point with band energies (20 atoms, 3×3×3 k-mesh, bands at 3 k-points): 3.3 min on 16 vCPUs (AMD EPYC).", "Our DFT code, r²SCAN single point, 2 runs (20 atoms): 17 s (3×3×3 k-mesh) and 31 s (5×5×5 k-mesh) on 4 vCPUs (AMD EPYC).", "Our DFT code, r²SCAN single point with band energies, 3 runs (20 atoms, 4×4×4 k-mesh): from 13 s (bands at 20 k-points) to 18 s (bands at 19 k-points) on 16 vCPUs (AMD EPYC), summing to 47 s.", "Our DFT code, r²SCAN single point with band energies (20 atoms, 32 k-points, bands at 4 k-points): 23 s on 4 vCPUs (AMD EPYC).", "Our DFT code, HSE06 single point with band energies (20 atoms, 3×3×3 k-mesh, bands at 3 k-points): 2.8 min on 16 vCPUs (AMD EPYC).", "Our DFT code, r²SCAN DFPT Γ-point phonons, permittivity and Born charges with their ground state (20 atoms, 5×5×5 k-mesh, further k-points of its own for the field's response): 4.3 min on 16 vCPUs (AMD EPYC).", "pydefect, finite-size charge corrections, 35 runs: 2 to 3 s each on 4 vCPUs, summing to 83 s.", "Its runs, timed or not, include those on the perfect crystal, and the semilocal search for the defect's structures."]}}